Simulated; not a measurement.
{"formula": "Ca2Pt4Ga3Sb", "space_group": "P-4m2", "property": "plasma frequency and Fermi velocity", "method": {"name": "r²SCAN", "program": "The DFT code and BoltzTraP2 26.3.1", "known_error": "In our tests on 28 metals, its plasma frequencies missed the measured ones by 13% in the median and were mostly too high, most of all in the magnets Fe and FeSn, at 1.7 and 2.6 times the measured."}, "notes": ["BoltzTraP2 interpolated the bands from 660 irreducible k-points. The sums over the Fermi surface are at 300 K, without spin–orbit coupling. The plasma frequency is Drude's, unscreened. All electrons are taken to have one mean free path λ, which isn't calculated. Correlations that make electrons heavier are left out."], "values": {"plasma_frequency_eV": 4.37, "rms_fermi_velocity_1e5_m_per_s": 5.6, "resistivity_times_mean_free_path_1e-16_ohm_m2": 15.5, "lowest_plasma_frequency_eV": 2.88, "highest_plasma_frequency_eV": 4.95, "resistivity_times_mean_free_path_along_best_axis_1e-16_ohm_m2": 12.0, "resistivity_times_mean_free_path_along_worst_axis_1e-16_ohm_m2": 37.2}, "structure": {"cell": {"a": 4.367, "c": 10.318}, "sites": [["Ca", "2g", 0, 0.5, 0.239], ["Pt", "1a", 0, 0, 0], ["Pt", "1b", 0.5, 0.5, 0], ["Pt", "2g", 0, 0.5, 0.6401], ["Ga", "1c", 0.5, 0.5, 0.5], ["Ga", "2g", 0, 0.5, 0.8779], ["Sb", "1d", 0, 0, 0.5]], "relaxed_in": "r²SCAN", "starting_structure": "a calculated one from the Alexandria database"}, "ground_state": {"method": "r²SCAN", "program": "dft", "energy_above_hull_meV_per_atom": 57, "magnetic_order": "none"}, "notes_on_the_results": {"notes": ["The plasma frequency is 4.95 eV in the ab plane and 2.88 along c, with a root mean square of 4.37. On their own k-mesh, these sums have 0.46 states per eV and atom at the Fermi level.", "The resistivity times λ is 12.0 × 10⁻¹⁶ Ω m² in the ab plane and 37.2 along c, with a harmonic mean of 15.5."]}, "run_times": {"this_property": ["r²SCAN single point with band energies (10 atoms, 256 k-points, bands at 50 k-points): 39 s on 4 vCPUs (AMD EPYC).", "r²SCAN single point with band energies, 6 runs (10 atoms, 256 k-points): from 15 s (bands at 115 k-points) to 33 s (bands at 660 k-points) on 16 vCPUs (AMD EPYC), summing to 2.7 min.", "BoltzTraP2, band interpolation and Boltzmann transport, 4 runs (10 atoms, 8 bands): from 5 s (50 irreducible k-points) to 10 s (660 irreducible k-points) on 4 vCPUs (AMD EPYC), summing to 30 s.", "Together these used 48 vCPU-minutes."]}}